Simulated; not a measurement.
{"formula": "SrPdCr2O8", "space_group": "P-3", "property": "infrared spectrum", "method": {"name": "r²SCAN, from the harmonic vibrations at Γ and the Born charges, with those charges from Berry phases, and with the electronic permittivity in HSE06", "program": "dft", "known_error": "In our tests of r²SCAN on 200 measured infrared and Raman lines of 41 crystals, half of the frequencies were within 1.6% and nine in ten within 7%, soft ones worst, but no intensity was compared with a measurement; none of those tests was on a magnet."}, "notes": ["In our tests HSE06's electronic permittivity was 5% below the measured one in MnO, and 7 to 25% below PBEsol+U's in four oxides.", "By symmetry, the optical modes are 5Ag + 5Eg, seen in Raman spectra alone; and 6Au + 6Eu, seen in infrared spectra alone.", "Only a few kinds of bond are examined in naming a mode's motion, so it may also stretch others.", "The lines are at their harmonic, transverse frequencies, and a negative one is imaginary. Stability away from Γ wasn't calculated. Intensities are areas, averaged over directions and for a mole of the formula as it's written. A relative one has the largest as 100, and is null where symmetry forbids the line. Brackets give the direction of the field that is absorbed. Only the main shares of the kinetic energy are given.", "The remaining notes are on the crystal's structure and ground state.", "r²SCAN can choose the wrong magnetic order, or give one to a crystal that really has none."], "caution": "Some of these results are doubtful; see the notes after them.", "values": {"infrared_active_lines": 12, "strongest_line_cm-1": 868, "its_intensity_km_per_mol": 6209, "total_intensity_km_per_mol": 8658, "highest_polar_longitudinal_frequency_cm-1": 1002, "lines": [{"frequency_cm-1": -17, "symmetry": "Eu (⊥ c)", "relative_intensity": 2, "raman_active": false, "kinetic_energy": "Sr 55%, O 35%"}, {"frequency_cm-1": 91, "symmetry": "Eg", "relative_intensity": null, "raman_active": true, "kinetic_energy": "O 79%, Cr 21%"}, {"frequency_cm-1": 111, "symmetry": "Ag", "relative_intensity": null, "raman_active": true, "kinetic_energy": "O 77%, Cr 23%", "motion": "turns CrO₄ groups"}, {"frequency_cm-1": 137, "symmetry": "Eu (⊥ c)", "relative_intensity": 2, "raman_active": false, "kinetic_energy": "O 67%, Sr 23%", "motion": "turns CrO₄ groups"}, {"frequency_cm-1": 148, "symmetry": "Au (∥ c)", "relative_intensity": 0, "raman_active": false, "kinetic_energy": "O 78%", "motion": "turns CrO₄ groups"}, {"frequency_cm-1": 153, "symmetry": "Au (∥ c)", "relative_intensity": 2, "raman_active": false, "kinetic_energy": "Sr 77%"}, {"frequency_cm-1": 168, "symmetry": "Eg", "relative_intensity": null, "raman_active": true, "kinetic_energy": "O 78%, Cr 22%"}, {"frequency_cm-1": 202, "symmetry": "Eu (⊥ c)", "relative_intensity": 6, "raman_active": false, "kinetic_energy": "Pd 56%, O 32%"}, {"frequency_cm-1": 212, "symmetry": "Ag", "relative_intensity": null, "raman_active": true, "kinetic_energy": "O 68%, Cr 32%", "motion": "shifts CrO₄ groups"}, {"frequency_cm-1": 262, "symmetry": "Au (∥ c)", "relative_intensity": 0, "raman_active": false, "kinetic_energy": "Pd 53%, O 31%, Cr 15%"}, {"frequency_cm-1": 361, "symmetry": "Eg", "relative_intensity": null, "raman_active": true, "kinetic_energy": "O 98%", "motion": "bends CrO₄ groups"}, {"frequency_cm-1": 362, "symmetry": "Eu (⊥ c)", "relative_intensity": 0, "raman_active": false, "kinetic_energy": "O 96%", "motion": "bends CrO₄ groups"}, {"frequency_cm-1": 397, "symmetry": "Ag", "relative_intensity": null, "raman_active": true, "kinetic_energy": "O 87%", "motion": "bends CrO₄ groups"}, {"frequency_cm-1": 399, "symmetry": "Au (∥ c)", "relative_intensity": 0, "raman_active": false, "kinetic_energy": "O 82%, Cr 15%", "motion": "bends CrO₄ groups"}, {"frequency_cm-1": 425, "symmetry": "Eu (⊥ c)", "relative_intensity": 0, "raman_active": false, "kinetic_energy": "O 72%, Cr 25%", "motion": "bends CrO₄ groups"}, {"frequency_cm-1": 429, "symmetry": "Eg", "relative_intensity": null, "raman_active": true, "kinetic_energy": "O 77%, Cr 23%", "motion": "bends CrO₄ groups"}, {"frequency_cm-1": 868, "symmetry": "Eu (⊥ c)", "relative_intensity": 100, "raman_active": false, "kinetic_energy": "O 68%, Cr 32%", "motion": "stretches Cr–O antisymmetrically"}, {"frequency_cm-1": 879, "symmetry": "Ag", "relative_intensity": null, "raman_active": true, "kinetic_energy": "O 98%", "motion": "stretches Cr–O symmetrically"}, {"frequency_cm-1": 883, "symmetry": "Eg", "relative_intensity": null, "raman_active": true, "kinetic_energy": "O 68%, Cr 32%", "motion": "stretches Cr–O antisymmetrically"}, {"frequency_cm-1": 885, "symmetry": "Au (∥ c)", "relative_intensity": 2, "raman_active": false, "kinetic_energy": "O 95%", "motion": "stretches Cr–O"}, {"frequency_cm-1": 945, "symmetry": "Au (∥ c)", "relative_intensity": 23, "raman_active": false, "kinetic_energy": "O 73%, Cr 27%", "motion": "stretches Cr–O antisymmetrically"}, {"frequency_cm-1": 971, "symmetry": "Ag", "relative_intensity": null, "raman_active": true, "kinetic_energy": "O 70%, Cr 30%", "motion": "stretches Cr–O antisymmetrically"}]}, "structure": {"cell": {"a": 5.335, "c": 7.07}, "sites": [["Sr", "1a", 0, 0, 0], ["Pd", "1b", 0, 0, 0.5], ["Cr", "2d", "1/3", "2/3", 0.2311], ["O", "2d", "1/3", "2/3", 1.0019], ["O", "6g", 0.0964, 0.3356, 0.3013]], "relaxed_in": "r²SCAN", "starting_structure": "a calculated one from the Alexandria database"}, "ground_state": {"method": "r²SCAN", "program": "dft", "energy_above_hull_meV_per_atom": 65, "magnetic_order": "ferromagnetic", "kind_of_order_is_decided_in_this_method": false}, "notes_on_the_results": {"notes": ["The Born charges, as means over directions and each element's atoms, are 2.80 for Sr, 2.22 for Pd, 3.80 for Cr and −1.58 for O. A line's dipole needn't follow from the mean Born charges, since their principal values run from 2.94 to 4.24 for Cr and from −3.72 to −0.46 for O.", "The lowest vibration at Γ, at 17i cm⁻¹, is too near zero to tell whether the crystal would distort.", "The remaining notes are on the crystal's structure and ground state.", "The magnetic order is undecided, since the lowest states are too close to rank with confidence.", "The gap depends on the order: in r²SCAN and on the same k-points, another state, with opposed spins and no net moment, has a gap that is 0.05 eV wider.", "Without a U, the gap in r²SCAN of a compound with moments on an open d shell can be several times too narrow."]}, "run_times": {"this_property": ["r²SCAN finite-difference Γ-point phonons with their ground state (12 atoms, 81 k-points, spin-polarised): 2.2 min on 16 vCPUs (Intel Xeon).", "r²SCAN single point with Berry-phase polarisation (12 atoms, 144 k-points, spin-polarised): 22 s on 4 vCPUs (Intel Xeon).", "r²SCAN single point with Berry-phase polarisation, 12 runs (12 atoms, 144 k-points, spin-polarised): 10 to 62 s each on 16 vCPUs, summing to 4.2 min.", "HSE06 single point (12 atoms, 24 k-points, spin-polarised): 8 s on 16 vCPUs (AMD EPYC).", "HSE06 DFPT permittivity and Born charges with their ground state (12 atoms, 24 k-points, further k-points of its own for the field's response, spin-polarised): 5.0 min on 16 vCPUs (Intel Xeon).", "Together these used 3.1 vCPU-hours."]}}